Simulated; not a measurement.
{"material": "Na(110) on MoB(112) (α-MoB structure)", "family": "metal films on borides", "design": {"metal": "Na(110)", "substrate": "MoB(112)"}, "interface": "Na(110) on MoB(112) (α-MoB structure)", "metal_structure": "bcc", "model": "A clean film on a clean face, at 0 K. It is strained to a common cell with at least six of its atoms to a layer, and never to a smaller one or a multiple of that, even where the two lattices match, so it usually meets the face at many different sites. The work of adhesion is the work to part them, or twice the metal's surface energy if that is less. The contact angle follows from it by the Young–Dupré equation.", "method": "r²SCAN+rVV10 with PAW at 450 eV, in the DFT code. The learned potential PET-MAD searched for the face's reconstruction and the film's placing, and DFT relaxed the lowest that it found, with the ceramic's lower half held and the film's outer layers rigid. There is no dipole correction. Each material's crystal and surface energy, and an insulator's band edges, were calculated once beforehand, and aren't among this design's timed runs.", "check_against_measurements": {"summary": "The work of adhesion was compared with published wetting, mostly read at second hand (Samsonov 1973, Passerone 2006 and 2007, and others). Nearly all is of liquid drops, whose works were divided by 0.78, the median ratio of the liquids' measured tensions to the calculated surface energies. On 18 pairs, changes were 1.21 J/m² off, against 1.36 for predicting none. All 18 were calculated to wet fully, though 13 were measured at over 90°, perhaps on oxidised faces. Each value is then twice the metal's surface energy, whatever the substrate. With one disputed pair, Cu on TiB₂, the method is no better than predicting no change. The height is unchecked. Those pairs are all on TiB₂, ZrB₂ and HfB₂, so the other borides are unchecked, as are films of Sb, Bi and compounds.", "properties": {"work of adhesion": {"bar": "missed, with an error in a change of 1.21 J/m² where at most 0.45 was allowed, and 55% of signs right where 80% were needed", "least_change_taken_as_resolved": "1.3 J/m²"}}}, "work_of_adhesion_J_per_m2": 0.53, "work_to_part_J_per_m2": 1.39, "work_to_part_before_sides_relax_J_per_m2": 1.47, "work_to_part_by_PET_MAD_J_per_m2": 1.24, "given_back_as_sides_relax_J_per_m2": {"film": 0.06, "ceramic": 0.02}, "contact_angle_degrees": 0, "metal_surface_energy_J_per_m2": 0.26, "ceramic_surface_energy_mean_of_both_faces_J_per_m2": 3.06, "first_layer_above_highest_ceramic_atom_angstrom": 2.27, "first_layer_to_nearest_ceramic_atom": {"Na–B": {"least_angstrom": 2.54, "mean_angstrom": 2.67, "film_atoms": 6, "film_atoms_near_the_least": 6, "near_means_within_angstrom": 0.35}, "Na–Mo": {"least_angstrom": 3.01, "mean_angstrom": 3.18, "film_atoms": 6, "film_atoms_near_the_least": 5, "near_means_within_angstrom": 0.35}}, "in_the_top_angstrom_of_a_cell_of_the_bare_face": "4 B and 4 Mo", "area_angstrom2": 77.0, "film_principal_strains": [0.0454, -0.0204], "angle_as_laid_between_film_shortest_in_plane_bond_and_face_shortest_repeat_degrees": 53.0, "k_mesh": [6, 2, 1], "crystals": ["MoB is indexed in I41/amd, with a = 3.111 Å, c = 16.931 Å, as DFT relaxed it. It started from the Crystallography Open Database's entry 9008953, which PET-MAD relaxed first."], "structure_relaxed_by_PET_MAD": {"cell_angstrom": [[4.4, 0.0, 0.0], [0.0, 17.493, 0.0], [0.0, 0.0, 29.445]], "elements": ["B", "B", "B", "B", "Mo", "Mo", "Mo", "Mo", "Mo", "Mo", "Mo", "Mo", "B", "B", "B", "B", "B", "B", "B", "B", "Mo", "Mo", "Mo", "Mo", "Mo", "Mo", "Mo", "Mo", "B", "B", "B", "B", "B", "B", "B", "B", "Mo", "Mo", "Mo", "Mo", "Mo", "Mo", "Mo", "Mo", "B", "B", "B", "B", "B", "B", "B", "B", "Mo", "Mo", "Mo", "Mo", "Mo", "Mo", "Mo", "Mo", "B", "B", "B", "B", "Na", "Na", "Na", "Na", "Na", "Na", "Na", "Na", "Na", "Na", "Na", "Na", "Na", "Na", "Na", "Na", "Na", "Na", "Na", "Na", "Na", "Na", "Na", "Na"], "positions_angstrom": [[3.287, 6.449, 5.5], [3.287, 15.196, 5.5], [0.013, 2.076, 5.5], [0.013, 10.822, 5.5], [2.21, 2.667, 5.799], [2.21, 11.414, 5.799], [1.09, 7.04, 5.798], [1.09, 15.786, 5.798], [3.294, 0.04, 6.126], [3.294, 8.787, 6.126], [0.007, 4.414, 6.125], [0.007, 13.161, 6.125], [2.228, 5.077, 5.868], [2.228, 13.824, 5.868], [1.072, 0.704, 5.869], [1.072, 9.451, 5.869], [1.094, 5.819, 7.602], [1.094, 14.566, 7.602], [2.205, 1.445, 7.602], [2.205, 10.192, 7.602], [0.027, 2.12, 7.812], [0.027, 10.866, 7.812], [3.273, 6.493, 7.812], [3.273, 15.239, 7.812], [1.1, 8.232, 8.207], [1.1, 16.979, 8.207], [2.2, 3.859, 8.207], [2.2, 12.606, 8.207], [0.0, 4.54, 8.384], [0.0, 13.287, 8.384], [3.3, 0.167, 8.384], [3.3, 8.913, 8.384], [3.298, 5.263, 9.769], [3.29, 14.007, 9.764], [-0.002, 0.881, 9.751], [0.005, 9.633, 9.765], [2.208, 1.586, 9.933], [2.213, 10.332, 9.935], [1.094, 5.96, 9.941], [1.08, 14.707, 9.935], [3.281, 7.678, 10.315], [3.263, 16.417, 10.304], [0.025, 3.306, 10.317], [0.023, 12.051, 10.301], [2.208, 4.002, 10.522], [2.207, 12.744, 10.5], [1.095, 8.372, 10.521], [1.079, 17.102, 10.49], [1.076, 4.739, 12.212], [1.051, 13.52, 12.278], [2.223, 0.396, 12.325], [2.231, 9.14, 12.219], [0.02, 1.026, 11.969], [0.019, 9.796, 12.011], [3.298, 5.417, 12.017], [3.265, 14.167, 12.01], [1.098, 7.146, 12.35], [1.069, 15.903, 12.335], [2.223, 2.749, 12.328], [2.218, 11.548, 12.32], [0.022, 3.36, 12.663], [0.014, 12.114, 12.607], [3.288, 7.768, 12.632], [3.277, 16.507, 12.62], [4.32, 18.97, 14.863], [7.02, 15.977, 15.066], [3.833, 24.61, 15.091], [5.99, 21.999, 14.789], [4.737, 30.542, 14.896], [6.372, 27.218, 14.794], [6.466, 18.873, 17.992], [4.43, 15.946, 18.091], [6.293, 24.686, 18.083], [4.123, 21.779, 18.011], [6.594, 30.517, 18.023], [4.234, 27.602, 17.966], [4.24, 18.89, 20.969], [6.44, 15.974, 20.969], [4.24, 24.721, 20.969], [6.44, 21.805, 20.969], [4.24, 30.552, 20.969], [6.44, 27.636, 20.969], [6.44, 18.89, 23.945], [4.24, 15.974, 23.945], [6.44, 24.721, 23.945], [4.24, 21.805, 23.945], [6.44, 30.552, 23.945], [4.24, 27.636, 23.945]]}, "structure_relaxed_by_DFT": {"cell_angstrom": [[4.4, 0.0, 0.0], [0.0, 17.493, 0.0], [0.0, 0.0, 29.445]], "elements": ["B", "B", "B", "B", "Mo", "Mo", "Mo", "Mo", "Mo", "Mo", "Mo", "Mo", "B", "B", "B", "B", "B", "B", "B", "B", "Mo", "Mo", "Mo", "Mo", "Mo", "Mo", "Mo", "Mo", "B", "B", "B", "B", "B", "B", "B", "B", "Mo", "Mo", "Mo", "Mo", "Mo", "Mo", "Mo", "Mo", "B", "B", "B", "B", "B", "B", "B", "B", "Mo", "Mo", "Mo", "Mo", "Mo", "Mo", "Mo", "Mo", "B", "B", "B", "B", "Na", "Na", "Na", "Na", "Na", "Na", "Na", "Na", "Na", "Na", "Na", "Na", "Na", "Na", "Na", "Na", "Na", "Na", "Na", "Na", "Na", "Na", "Na", "Na"], "positions_angstrom": [[3.287, 6.449, 5.5], [3.287, 15.196, 5.5], [0.013, 2.076, 5.5], [0.013, 10.822, 5.5], [2.21, 2.667, 5.799], [2.21, 11.414, 5.799], [1.09, 7.04, 5.798], [1.09, 15.786, 5.798], [3.294, 0.04, 6.126], [3.294, 8.787, 6.126], [0.007, 4.414, 6.125], [0.007, 13.161, 6.125], [2.228, 5.077, 5.868], [2.228, 13.824, 5.868], [1.072, 0.704, 5.869], [1.072, 9.451, 5.869], [1.094, 5.819, 7.602], [1.094, 14.566, 7.602], [2.205, 1.445, 7.602], [2.205, 10.192, 7.602], [0.027, 2.12, 7.812], [0.027, 10.866, 7.812], [3.273, 6.493, 7.812], [3.273, 15.239, 7.812], [1.1, 8.232, 8.207], [1.1, 16.979, 8.207], [2.2, 3.859, 8.207], [2.2, 12.606, 8.207], [0.0, 4.54, 8.384], [0.0, 13.287, 8.384], [3.3, 0.167, 8.384], [3.3, 8.913, 8.384], [3.289, 5.267, 9.762], [3.279, 14.016, 9.762], [0.012, 0.89, 9.756], [0.017, 9.638, 9.755], [2.222, 1.58, 9.911], [2.224, 10.323, 9.916], [1.082, 5.952, 9.92], [1.068, 14.699, 9.915], [3.28, 7.681, 10.309], [3.265, 16.423, 10.294], [0.026, 3.307, 10.31], [0.026, 12.057, 10.292], [2.197, 3.995, 10.526], [2.195, 12.737, 10.499], [1.109, 8.364, 10.522], [1.096, 17.093, 10.489], [1.094, 4.683, 12.138], [1.06, 13.46, 12.2], [2.222, 0.341, 12.298], [2.216, 9.073, 12.122], [0.01, 0.992, 11.974], [-0.001, 9.77, 11.991], [3.313, 5.394, 12.002], [3.278, 14.134, 12.0], [1.093, 7.118, 12.348], [1.077, 15.877, 12.327], [2.224, 2.715, 12.326], [2.213, 11.52, 12.311], [0.028, 3.342, 12.651], [0.01, 12.08, 12.592], [3.287, 7.741, 12.629], [3.279, 16.472, 12.609], [4.366, 19.078, 14.924], [7.032, 16.018, 15.095], [3.827, 24.519, 15.11], [6.05, 22.05, 14.761], [4.781, 30.597, 14.89], [6.26, 27.09, 14.736], [6.481, 18.877, 17.986], [4.423, 15.948, 18.074], [6.308, 24.686, 18.064], [4.159, 21.773, 17.979], [6.575, 30.529, 18.008], [4.215, 27.608, 17.908], [4.25, 18.885, 20.919], [6.45, 15.97, 20.919], [4.25, 24.716, 20.919], [6.45, 21.801, 20.919], [4.25, 30.547, 20.919], [6.45, 27.632, 20.919], [6.45, 18.885, 23.895], [4.25, 15.97, 23.895], [6.45, 24.716, 23.895], [4.25, 21.801, 23.895], [6.45, 30.547, 23.895], [4.25, 27.632, 23.895]]}, "work_of_adhesion_is_capped": "The calculated work to part is larger than the metal's own work of cohesion, so the work of adhesion is the latter. The work to part is the interface's, and a margin of under about 0.1 J/m² doesn't settle which would break first.", "run_times": ["search of a film's placings with PET-MAD (88 atoms): 64 s on 16 vCPUs (AMD EPYC).", "r²SCAN+rVV10 relaxation of a slab, 5 runs (24 to 88 atoms): 32 to 253 s each on 16 vCPUs (AMD EPYC, Intel Xeon)."]}